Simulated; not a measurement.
{"formula": "In2Ge2O7", "space_group": "Fd-3m", "property": "Seebeck coefficient against doping and temperature", "of": {"carriers": "electrons"}, "method": {"name": "Boltzmann equation at a constant relaxation time, on r²SCAN's bands with spin–orbit coupling", "program": "The DFT code and BoltzTraP2 26.3.1"}, "notes": ["BoltzTraP2 interpolated the bands from 58 k-points that symmetry leaves distinct, and misses further points near the edges by about 2 meV.", "Each mass is that of one parabolic band with as many electrons and the same conductivity or Seebeck coefficient.", "While one sign of carrier conducts, the coefficient depends on how the relaxation time changes with energy, and not on its length. The second set of values has scattering in proportion to the density of states, which in doped crystals missed measurements by more, nearly always falling short, and sometimes had the wrong sign.", "The highest power factor is sought among the dopings of 10¹⁷ to 10²¹ per cm³ that give the coefficient the carriers' own sign, and leave the Fermi level within 0.5 eV of the gap.", "Doping only moves the Fermi level in the static crystal's bands, which is crude at 10²¹ per cm³. Phonon drag and polarons are left out, and whether the crystal can be so doped or so heated isn't calculated.", "The remaining notes are on the crystal's structure and ground state.", "The gap of an oxide of Zn, Cd, In or tetravalent Sn in r²SCAN is often half the real one."], "caution": "Some of these results are doubtful; see the notes after them.", "values": {"net_doping_per_cm3": [1e+18, 1e+19, 1e+20, 1e+21], "seebeck_coefficient_microvolt_per_K": {"300 K": [-303, -128, -34, null], "600 K": [-393, -204, -66, null], "900 K": [-447, -254, -96, null]}, "seebeck_coefficient_with_scattering_by_density_of_states_microvolt_per_K": {"300 K": [-254, -91, -17, null], "600 K": [-342, -157, -35, null], "900 K": [-394, -203, -55, null]}, "conductivity_over_relaxation_time_1e18_per_ohm_m_s": {"300 K": [0.12, 1.2, 10, null], "600 K": [0.12, 1.1, 10, null], "900 K": [0.11, 1.1, 9.9, null]}, "fermi_level_above_the_conduction_band_bottom_eV": {"300 K": [-0.02, 0.06, 0.32, null], "600 K": [-0.1, 0.03, 0.31, null], "900 K": [-0.21, -0.01, 0.29, null]}, "conductivity_mass_in_electron_masses": {"300 K": [0.23, 0.24, 0.27, null], "600 K": [0.24, 0.25, 0.28, null], "900 K": [0.25, 0.26, 0.28, null]}, "seebeck_mass_in_electron_masses": {"300 K": [0.23, 0.23, 0.24, null], "600 K": [0.23, 0.23, 0.24, null], "900 K": [0.23, 0.23, 0.24, null]}, "highest_power_factor_over_relaxation_time_1e10_W_per_m_K2_s": {"300 K": 1.9, "600 K": 5.3, "900 K": 9.6}, "doping_at_that_power_factor_per_cm3": {"300 K": 1e+19, "600 K": 3e+19, "900 K": 5e+19}, "seebeck_coefficient_at_that_power_factor_microvolt_per_K": {"300 K": -130, "600 K": -136, "900 K": -135}, "gap_of_these_bands_eV": 2.07}, "structure": {"origin_choice": 2, "cell": {"a": 9.738}, "sites": [["In", "16c", 0, 0, 0], ["Ge", "16d", 0.5, 0.5, 0.5], ["O", "8a", 0.125, 0.125, 0.125], ["O", "48f", 0.4214, 0.125, 0.125]], "relaxed_in": "r²SCAN", "starting_structure": "a calculated one from the Materials Project"}, "ground_state": {"method": "r²SCAN", "program": "dft", "energy_above_hull_meV_per_atom": 0, "magnetic_order": "none"}, "notes_on_the_results": {"notes": ["The bands have a gap of 2.07 eV, against a gap of 2.07 eV without spin–orbit coupling.", "Within 0.3 eV of their bottom, the conduction bands have minima at Γ (one valley).", "A null Seebeck coefficient at one doping is where the Fermi level would lie over 0.5 eV beyond the gap, which wasn't calculated."], "on_the_method": {"known_error": "In our only tests with gaps over 1 eV in r²SCAN, on three oxides and TiCoSb, whose gaps reach 2.2 eV, it fell short of all 14 measured coefficients, typically by a third."}}, "run_times": {"this_property": ["r²SCAN+SOC single point with band energies, 3 runs (22 atoms, 4×4×4 k-mesh): from 12 s (bands at 16 k-points) to 31 s (bands at 66 k-points) on 16 vCPUs (AMD EPYC), summing to 56 s.", "BoltzTraP2, band interpolation and Boltzmann transport (22 atoms, 12 bands, 58 irreducible k-points): 5 s on 4 vCPUs (AMD EPYC).", "BoltzTraP2, band interpolation and search for valleys (22 atoms, 12 bands, 58 irreducible k-points): 2 s on 4 vCPUs (AMD EPYC).", "Together these used 15 vCPU-minutes."]}}